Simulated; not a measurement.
{"material": "amorphous SiO₂/largely crystalline HfO₂ with an oxide layer of 75% Sr and 25% In", "family": "dipole layers between amorphous silica and largely crystalline hafnia", "design": {"dopant": "Sr", "codopant": "In", "share": 25}, "added_cations_1e14_per_cm2": {"In": 1.81, "Sr": 5.44}, "method": "Learned potentials made this structure. NEP89 quenched the two films, and PET-MAD relaxed them, and then, with every mass set to 25 u, melted the middle of the stack at 5000 K, held it at 3200 K for 4.5 ps, cooled it to 1400 K in 9 ps and then to 100 K, and relaxed it. r²SCAN at 500 eV (PAW, Γ point, dipole correction) then relaxed it for up to 12 steps, towards 0.12 eV/Å. Atoms tagged 0 stayed where the potentials put them, and those tagged 2 moved as one body. The undoped stacks' and crystalline oxides' values were calculated beforehand in the DFT code, with the same PAW files. A threshold shift is the vacuum step of a blank, which is the same stack with a layer of HfO₂, less this stack's.", "check_against_measurements": "This method missed its check: for six elements, differences between mean shifts were 0.32 V off, where 0.25 was allowed and predicting no change gives 0.44. That supports a large change's direction, and not its size. The other quantities are unchecked. No measured shift was compared for In. Measured with Sr alone, in other stacks: the most negative of five caps of unknown dose (Kirsch et al., Applied Physics Letters, 2008), whose shifts were 0.25 to 0.6 V in size (Sivasubramani et al., VLSI Symposium 2007).", "limits": "There is no silicon channel, gate metal or fixed charge, and the layer was put at the interface by hand. The potentials have no explicit long-range electrostatics. PET-MAD's energies favour large dipoles more than r²SCAN's do, so it probably exaggerates differences between layers. The slab's free faces can set its gap. The melt's height is fixed by an assumed volume for each oxide, which the added thickness mostly repeats.", "note": "This is one small glass. Its step scatters from glass to glass by 0.6 to 1.2 V, depending on the layer, so only the mean of many is a prediction. A state's shares are as the DFT code divides it among the atoms, and another division would give other shares.", "zero_of_the_shifts": "The blank only adds HfO₂ to HfO₂, which should shift nothing, yet its vacuum step lies 0.26 ± 0.05 V from that of the stack with no layer, for an unknown cause. So the zero of these shifts is unsure by about that much, and those from the blank were mostly more negative than the measured ones.", "threshold_shift_of_all_cells_V": {"mean": -1.067, "standard_error": 0.08, "cells": 127, "mean_from_the_stack_with_no_layer": -0.805}, "r2SCAN": {"vacuum_step_hafnia_less_silica_eV": -0.209, "slab_gap_eV": 3.646, "highest_filled_state_shares": {"O": 0.95, "Si": 0.0, "Hf": 0.04, "Sr": 0.01, "In": 0.0}, "lowest_empty_state_shares": {"O": 0.6, "Si": 0.05, "Hf": 0.04, "Sr": 0.12, "In": 0.18}, "threshold_shift_V": -1.174, "largest_force_left_eV_per_angstrom": 0.081, "dopants": {"In": {"effective_coordination_number": 3.92, "oxygen_bond_angstrom": 2.064, "share_of_its_oxygens_on_Si": 0.38, "share_of_its_oxygens_on_Hf": 0.5}, "Sr": {"effective_coordination_number": 4.8, "oxygen_bond_angstrom": 2.478, "share_of_its_oxygens_on_Si": 0.38, "share_of_its_oxygens_on_Hf": 0.58}}, "Si_O_Si_bridges": 45, "oxygens_on_one_Si": 6, "O_O_bonds": 0}, "structure_from_the_learned_potentials": {"cell_angstrom": [10.5, 10.5, 29.0], "elements": "O O O O O O O O Si O Si O O O Si O Si O O Si O Si O O Si Si Si O O O Si O O O Si O Si O O O Si O O O O O O O O Si Si Si Si O Si O O O O Si O O Si O Si O Si O O O Si Si Hf O O Hf Hf O O O O Hf O O O O O Hf O Hf O O O O Hf O O Hf O Hf O Hf O O O O O O Hf O O O O Hf Hf Hf O Hf O O Hf O O O Hf O Hf O O O Hf Hf O O Hf O Hf O O O Hf O Hf O O Sr O Sr Sr O O In Sr O Sr O Sr O O O In", "tags": "00101010110110110010100000011110010101010110100010100010111100111010101121212222121221211112112121121212221122221211212211212212212211211112121111111111111111111", "positions_angstrom": [[5.346, 7.885, 5.446], [6.791, 5.822, 5.847], [5.819, 0.256, 9.96], [0.037, 2.566, 6.662], [7.081, 6.896, 12.022], [3.437, 4.273, 8.081], [10.214, 5.846, 13.995], [1.665, 0.792, 5.694], [3.555, 8.772, 11.144], [6.934, 2.296, 10.056], [1.586, 2.216, 6.456], [7.393, 5.206, 9.919], [10.475, 1.83, 10.814], [2.336, 8.826, 7.193], [7.298, 0.786, 9.437], [1.83, 3.449, 9.957], [7.77, 0.373, 6.295], [4.191, 5.452, 5.823], [8.544, 4.887, 12.246], [1.474, 7.513, 7.669], [5.828, 4.554, 12.006], [8.383, 5.905, 6.116], [7.542, 0.557, 7.89], [5.347, 9.317, 7.643], [9.937, 8.491, 5.906], [5.214, 8.133, 8.757], [2.143, 9.734, 5.831], [0.488, 4.201, 12.038], [4.849, 8.315, 12.037], [3.861, 8.346, 9.615], [9.898, 0.291, 11.025], [5.153, 6.782, 7.842], [8.458, 3.424, 7.982], [2.455, 2.045, 12.666], [2.932, 2.97, 8.896], [3.246, 10.353, 11.297], [5.375, 6.476, 6.245], [7.168, 9.499, 12.178], [8.534, 5.994, 7.741], [2.238, 7.968, 11.637], [9.028, 3.075, 6.484], [4.974, 1.743, 12.054], [9.894, 4.408, 9.708], [8.937, 9.77, 5.996], [10.378, 6.82, 11.477], [9.098, 7.178, 5.37], [3.725, 9.862, 5.39], [1.899, 6.135, 6.889], [8.599, 0.15, 10.11], [8.52, 4.809, 8.852], [6.41, 8.245, 11.493], [2.922, 4.879, 6.65], [5.168, 9.394, 6.014], [10.449, 7.977, 7.361], [8.085, 10.173, 13.35], [0.84, 8.941, 5.127], [6.416, 8.151, 9.859], [9.466, 0.279, 12.607], [0.278, 9.446, 10.718], [0.352, 3.429, 10.575], [6.382, 10.398, 5.581], [2.355, 1.893, 7.843], [0.865, 7.896, 10.752], [4.216, 2.406, 9.666], [5.425, 1.781, 10.5], [8.192, 1.866, 5.787], [3.557, 0.926, 12.5], [2.261, 3.598, 5.858], [1.343, 7.345, 9.292], [8.988, 4.465, 5.632], [10.025, 5.525, 12.444], [7.118, 5.307, 11.541], [3.978, 2.392, 23.448], [9.486, 7.656, 19.941], [2.69, 4.145, 23.818], [5.812, 7.543, 18.18], [1.313, 4.144, 22.348], [0.191, 9.394, 22.051], [7.971, 5.887, 21.857], [7.965, 9.389, 21.856], [1.694, 1.166, 15.539], [3.975, 9.392, 23.448], [6.952, 9.44, 18.248], [5.444, 5.893, 22.05], [5.129, 7.642, 23.869], [6.749, 4.106, 20.264], [2.717, 9.392, 21.865], [5.468, 4.19, 18.724], [1.559, 9.492, 18.241], [2.699, 2.589, 16.278], [4.265, 2.974, 15.007], [7.935, 7.641, 23.809], [6.807, 0.59, 20.205], [6.098, 7.639, 16.268], [1.312, 7.645, 22.349], [9.323, 6.251, 17.887], [2.684, 0.642, 23.819], [2.833, 9.52, 19.742], [3.988, 2.902, 17.939], [3.981, 5.892, 23.446], [1.54, 0.686, 20.232], [6.564, 4.144, 22.343], [4.002, 0.792, 19.717], [10.376, 7.645, 23.873], [5.131, 4.143, 23.87], [2.687, 7.645, 23.821], [1.561, 2.183, 18.112], [1.529, 4.128, 20.16], [9.224, 9.392, 23.44], [2.721, 5.896, 21.864], [0.193, 2.394, 22.052], [5.44, 9.394, 22.053], [4.053, 4.12, 20.144], [9.226, 2.393, 23.441], [5.571, 0.487, 18.499], [0.238, 0.616, 18.574], [5.127, 0.643, 23.872], [2.825, 2.502, 19.71], [7.934, 0.645, 23.805], [10.374, 0.643, 23.869], [0.33, 7.661, 18.22], [1.45, 4.006, 15.649], [7.937, 4.146, 23.818], [4.416, 9.01, 18.624], [6.557, 0.644, 22.34], [7.967, 2.401, 21.857], [8.294, 9.326, 19.781], [0.196, 5.895, 22.056], [10.378, 4.142, 23.871], [1.888, 7.658, 20.149], [1.31, 0.644, 22.348], [9.225, 5.891, 23.443], [4.08, 0.092, 13.785], [9.367, 0.619, 20.074], [6.56, 7.644, 22.339], [4.365, 6.099, 18.56], [2.729, 5.765, 19.722], [9.283, 1.895, 17.868], [9.553, 9.475, 18.035], [2.719, 2.39, 21.866], [8.275, 5.894, 19.652], [5.441, 2.394, 22.052], [8.143, 2.343, 19.679], [9.171, 4.082, 19.717], [5.54, 0.447, 16.488], [0.062, 4.116, 17.835], [3.17, 6.384, 14.356], [3.75, 4.37, 13.072], [8.078, 0.138, 16.424], [7.411, 0.998, 14.049], [6.862, 7.603, 20.101], [5.472, 1.396, 14.668], [8.515, 7.025, 15.574], [6.833, 5.663, 18.185], [4.272, 8.397, 14.912], [6.566, 2.372, 18.333], [0.448, 2.165, 13.841], [0.391, 7.604, 16.207], [8.471, 9.17, 14.512], [1.589, 6.021, 18.105], [1.435, 6.115, 15.293]]}, "structure_after_r2SCAN": {"cell_angstrom": [10.5, 10.5, 29.0], "elements": "O O O O O O O O Si O Si O O O Si O Si O O Si O Si O O Si Si Si O O O Si O O O Si O Si O O O Si O O O O O O O O Si Si Si Si O Si O O O O Si O O Si O Si O Si O O O Si Si Hf O O Hf Hf O O O O Hf O O O O O Hf O Hf O O O O Hf O O Hf O Hf O Hf O O O O O O Hf O O O O Hf Hf Hf O Hf O O Hf O O O Hf O Hf O O O Hf Hf O O Hf O Hf O O O Hf O Hf O O Sr O Sr Sr O O In Sr O Sr O Sr O O O In", "tags": "00101010110110110010100000011110010101010110100010100010111100111010101121212222121221211112112121121212221122221211212211212212212211211112121111111111111111111", "positions_angstrom": [[5.346, 7.885, 5.446], [6.791, 5.822, 5.847], [5.81, 0.245, 9.942], [0.037, 2.566, 6.662], [7.062, 6.843, 12.01], [3.437, 4.273, 8.081], [10.327, 5.724, 13.992], [1.665, 0.792, 5.694], [3.56, 8.737, 11.138], [6.95, 2.274, 10.065], [1.586, 2.216, 6.456], [7.403, 5.196, 9.92], [10.474, 1.772, 10.738], [2.336, 8.826, 7.193], [7.297, 0.765, 9.443], [1.82, 3.432, 9.94], [7.77, 0.373, 6.295], [4.191, 5.452, 5.823], [8.565, 4.872, 12.26], [1.474, 7.513, 7.669], [5.875, 4.457, 11.988], [8.383, 5.905, 6.116], [7.542, 0.557, 7.89], [5.347, 9.317, 7.643], [9.937, 8.491, 5.906], [5.214, 8.133, 8.757], [2.143, 9.734, 5.831], [0.474, 4.107, 12.018], [4.862, 8.271, 12.009], [3.858, 8.324, 9.604], [9.915, 0.23, 10.978], [5.153, 6.782, 7.842], [8.458, 3.424, 7.982], [2.481, 1.966, 12.679], [2.932, 2.97, 8.896], [3.257, 10.312, 11.292], [5.375, 6.476, 6.245], [7.2, 9.441, 12.157], [8.534, 5.994, 7.741], [2.247, 7.926, 11.626], [9.028, 3.075, 6.484], [4.991, 1.701, 12.046], [9.894, 4.385, 9.695], [8.937, 9.77, 5.996], [10.405, 6.754, 11.472], [9.098, 7.178, 5.37], [3.725, 9.862, 5.39], [1.899, 6.135, 6.889], [8.592, 0.095, 10.094], [8.52, 4.809, 8.852], [6.422, 8.202, 11.477], [2.922, 4.879, 6.65], [5.168, 9.394, 6.014], [10.449, 7.977, 7.361], [8.166, 10.061, 13.321], [0.84, 8.941, 5.127], [6.427, 8.139, 9.841], [9.524, 0.193, 12.563], [0.289, 9.385, 10.653], [0.34, 3.377, 10.548], [6.382, 10.398, 5.581], [2.355, 1.893, 7.843], [0.878, 7.84, 10.744], [4.221, 2.411, 9.664], [5.431, 1.772, 10.496], [8.192, 1.866, 5.787], [3.597, 0.858, 12.513], [2.261, 3.598, 5.858], [1.352, 7.298, 9.279], [8.988, 4.465, 5.632], [10.068, 5.454, 12.447], [7.14, 5.259, 11.546], [4.151, 2.127, 23.38], [9.647, 7.406, 19.893], [2.862, 3.88, 23.75], [5.964, 7.278, 18.114], [1.485, 3.879, 22.28], [0.363, 9.129, 21.983], [8.143, 5.622, 21.789], [8.137, 9.124, 21.788], [1.743, 0.991, 15.478], [4.147, 9.127, 23.38], [7.117, 9.172, 18.166], [5.616, 5.628, 21.982], [5.302, 7.377, 23.801], [6.909, 3.851, 20.186], [2.889, 9.127, 21.797], [5.62, 3.938, 18.656], [1.726, 9.251, 18.18], [2.793, 2.378, 16.227], [4.365, 2.803, 14.98], [8.107, 7.376, 23.741], [6.969, 0.315, 20.131], [6.214, 7.397, 16.201], [1.484, 7.38, 22.282], [9.486, 6.004, 17.843], [2.856, 0.377, 23.751], [2.99, 9.269, 19.686], [4.118, 2.684, 17.86], [4.153, 5.627, 23.378], [1.701, 0.43, 20.162], [6.736, 3.879, 22.275], [4.153, 0.538, 19.634], [10.548, 7.38, 23.805], [5.303, 3.878, 23.802], [2.859, 7.38, 23.753], [1.71, 1.936, 18.05], [1.69, 3.878, 20.07], [9.396, 9.127, 23.372], [2.893, 5.631, 21.796], [0.365, 2.13, 21.984], [5.612, 9.129, 21.985], [4.218, 3.859, 20.085], [9.398, 2.128, 23.373], [5.725, 0.202, 18.451], [0.395, 0.366, 18.52], [5.299, 0.378, 23.804], [2.991, 2.251, 19.647], [8.106, 0.38, 23.737], [10.546, 0.378, 23.801], [0.49, 7.429, 18.195], [1.557, 3.809, 15.582], [8.109, 3.881, 23.75], [4.58, 8.745, 18.59], [6.729, 0.379, 22.272], [8.14, 2.136, 21.789], [8.452, 9.071, 19.719], [0.368, 5.63, 21.988], [10.55, 3.877, 23.803], [2.033, 7.397, 20.068], [1.482, 0.379, 22.28], [9.397, 5.626, 23.375], [4.154, -0.01, 13.758], [9.527, 0.372, 20.014], [6.732, 7.379, 22.271], [4.528, 5.848, 18.521], [2.886, 5.508, 19.654], [9.439, 1.657, 17.812], [9.709, 9.227, 17.982], [2.891, 2.125, 21.798], [8.421, 5.636, 19.593], [5.613, 2.129, 21.984], [8.295, 2.095, 19.619], [9.323, 3.823, 19.662], [5.66, 0.172, 16.428], [0.215, 3.878, 17.809], [3.286, 6.236, 14.371], [3.821, 4.236, 13.097], [8.232, -0.053, 16.395], [7.518, 0.879, 14.046], [7.023, 7.339, 20.023], [5.578, 1.232, 14.682], [8.646, 6.861, 15.571], [6.991, 5.403, 18.102], [4.408, 8.254, 14.891], [6.712, 2.095, 18.268], [0.478, 2.083, 13.866], [0.506, 7.44, 16.182], [8.562, 9.016, 14.441], [1.772, 5.791, 17.997], [1.566, 5.94, 15.33]]}, "run_times": ["melt and quench of 2 cells with the learned potential PET-MAD, 64 runs (161 atoms): 3,834 to 8,552 s each on 4 vCPUs (AMD EPYC).", "r²SCAN relaxation, 128 runs (161 atoms): 103 to 1,333 s each on 16 vCPUs (AMD EPYC, Intel Xeon).", "HSE06 single point, 4 runs (161 atoms): 414 to 574 s each on 16 vCPUs (AMD EPYC)."]}